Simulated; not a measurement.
{"formula": "Cu3VSe4", "space_group": "P-43m", "property": "point defect", "of": {"defect": "Mo on V's site"}, "method": {"name": "DD-RSH-CAM supercell at one k-point, with the atoms held where r²SCAN left them after a search in PBEsol, and corrected for its size", "program": "VASP 6.6.1, with our DFT code for the band gap and the permittivities, and pydefect 0.10.1 for the correction", "known_error": "Seventeen donors' levels were 0.19 eV from measured ones on average, but the six deeper than 0.1 eV were 0.4 off and the worst 1.7."}, "notes": ["Charges from +1 to −1 were calculated, in a supercell of 48 atoms whose images lie 9.7 Å apart. There, at one mean-value k-point, away from Γ, VASP relaxed eleven defect structures with PBEsol, and then, with r²SCAN, the best at each charge that the defect held. A relaxation stops, often at its first step in the second functional, once it is predicted to gain under 4 meV more in the first or 8 meV in the second, and that gain is counted. One that runs out of steps may have up to 50 meV left. The size correction (after Kumagai and Oba) uses a static permittivity of 8.1.", "Each charge's spin was chosen at a k-point that splits degenerate levels, and in PBEsol unless another came close there, so a higher one may be the true one. Only the nearest neighbours are listed, so longer bonds may be left out.", "The remaining notes are on the crystal's structure and ground state.", "r²SCAN puts Cu's and Ag's filled d levels too high, so such a compound's gap is typically 0.6 to 1.1 eV too narrow, and can close."], "caution": "Some of these results are doubtful; see the notes after them.", "structure": {"cell": {"a": 5.582}, "sites": [["Cu", "3c", 0, 0.5, 0.5], ["V", "1b", 0.5, 0.5, 0.5], ["Se", "4e", 0.2573, 0.2573, 0.2573]], "relaxed_in": "r²SCAN", "starting_structure": "a calculated one from the Materials Project"}, "values": {"host_band_gap_eV": 2.15, "stable_charges": null, "transition_levels": [{"charges": "+1/0", "above_valence_band_eV": null, "below_conduction_band_eV": null}]}, "ground_state": {"method": "r²SCAN", "program": "our DFT code", "energy_above_hull_meV_per_atom": 0, "magnetic_order": "none"}, "notes_on_the_results": {"notes": ["VASP then ran DD-RSH-CAM on four of the defect's structures and on the perfect cell, with the atoms held. Those are the states that were stable in r²SCAN or might become so, with any other spin that lay lowest in PBEsol but that neither of the two could hold, and the hybrid hasn't tested any other charge. The valence-band top is the perfect cell's highest level, moved by r²SCAN's step from its k-point to the true top, and the gap of 2.1 eV is DD-RSH-CAM's by our DFT code. DD-RSH-CAM's share of exact exchange falls from 100% at short range to 13% at long range, which is the inverse of the crystal's electronic permittivity, and is half way between at 0.4 Å. Where a band edge is made of d levels whose shell isn't full, DD-RSH-CAM's gap can be far too wide: by 1 to 3 eV in the monoxides from MnO to NiO (Liu et al., 2020, J. Phys.: Condens. Matter 32, 015502). In our tests it is 0.7 eV too wide in TiO₂, whose shell is empty, and in LiCoO₂, whose cobalt has no moment, it is 6.5 eV where HSE06 gives 4.2. In our tests DD-RSH-CAM gives Cu₂O its measured gap, but makes those of CuCl, CuBr and CuI 0.5 to 0.8 eV too wide.", "A charge of −1 isn't counted, since its last carriers may belong to the host, and stay near the defect only in so small a cell. But it may be a real state of the defect.", "As the Fermi level rises through the gap, the defect's charge seems to go from +1 to 0, then −1. (+1/0) isn't settled, and came out 0.37 eV above the valence-band top and 1.78 eV below the conduction-band bottom. (0/−1) isn't settled, and came out 1.26 eV above the valence-band top and 0.89 eV below the conduction-band bottom.", "Counting from the valence-band top, the study from r²SCAN's energies, in HSE06's gap of 1.7 eV, has (+1/0) at 1.04 eV. That puts (+1/0) 0.69 eV below HSE06's conduction-band bottom.", "At a charge of +1, it has 4 Se at 2.39 Å and 6 Cu at 2.79 Å, where V had 4 Se at 2.35 Å and 6 Cu at 2.79 Å. At a charge of 0, with one unpaired electron and 59% of the atoms' spin on five V, it has 4 Se at 2.41 Å and 6 Cu at 2.79 to 2.82 Å, where V had 4 Se at 2.35 Å and 6 Cu at 2.79 Å. At a charge of −1, with two unpaired electrons and 63% of the atoms' spin on five V and one Mo, it has 4 Se at 2.43 Å and 6 Cu at 2.81 Å, where V had 4 Se at 2.35 Å and 6 Cu at 2.79 Å.", "At a charge of 0, DD-RSH-CAM leaves a force of 1.0 eV/Å, net of any in the perfect cell, on an atom, so that state might gain up to some tenths of an eV by relaxing.", "Where Mo has a partly filled d or f shell, its levels are less sure, since its structures and spins come from semilocal functionals, and a hybrid too can misplace such a shell. At a charge of 0 and −1 the host's own atoms have taken moments in the hybrid, which the runs without spin lack. That can make it far too stable, so these levels and energies can't be trusted. At a charge of −1 the extra electrons spread widely from each of the search's usual starting structures that settled in PBEsol, whose conduction band lies too low. So four distorted starting structures were relaxed again at a k-point where that band lies 0.10 eV higher. None gave a settled structure with those electrons localised in the gap. A DX centre isn't ruled out."]}, "run_times": {"this_property": ["Our DFT code, r²SCAN DFPT permittivity and Born charges with their ground state (8 atoms, 128 k-points, further k-points of its own for the field's response): 27 s on 4 vCPUs (AMD EPYC).", "Our DFT code, RPA@r²SCAN dielectric matrix at one q-point with its ground state (8 atoms, 4 k-points, 726 empty bands, 150 eV screening cutoff): 8 s on 16 vCPUs (AMD EPYC).", "Our DFT code, DD-RSH-CAM single point (8 atoms, 5×5×5 k-mesh): 48 s on 16 vCPUs (AMD EPYC).", "Our DFT code, DD-RSH-CAM's screened stand-in single point with band energies (8 atoms, 5×5×5 k-mesh, bands at 4 k-points): 2.2 min on 16 vCPUs (AMD EPYC).", "Our DFT code, r²SCAN single point (8 atoms, 54 k-points): 7 s on 4 vCPUs (AMD EPYC).", "Our DFT code, HSE06 single point with band energies (8 atoms, 5×5×5 k-mesh, bands at 4 k-points): 63 s on 16 vCPUs (AMD EPYC).", "Our DFT code, r²SCAN single point with band energies (8 atoms, 108 k-points, bands at 4 k-points): 13 s on 4 vCPUs (Intel Xeon).", "Our DFT code, r²SCAN DFPT Γ-point phonons, permittivity and Born charges with their ground state (8 atoms, 128 k-points, further k-points of its own for the field's response): 59 s on 4 vCPUs (AMD EPYC 9R45).", "pydefect, finite-size charge corrections, 17 runs: 2 to 4 s each on 4 vCPUs, summing to 44 s.", "Its runs, timed or not, include those on the perfect crystal, and the semilocal search for the defect's structures."]}}